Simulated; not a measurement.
{"fragment": "Cp", "formula": "C5H5", "abbreviations": {"Cp": "cyclopentadienyl, C5H5"}, "face": "ScSi(010)", "about": "Part of a network of reactions for the thermal atomic layer deposition of ScSi on itself. The slab was cut from the crystal at rev-vdW-DF2's lattice (a = 3.975, b = 9.870, c = 3.658 Å), and is 7.6 Å thick, with its lowest 50% of atoms held and Sc and Si outermost. In rev-vdW-DF2 it had the lowest surface energy of 26 endings of 9 low-index faces that aren't polar, each in its smallest cell, at chemical potentials midway between those of the film's equilibria with its two neighbouring solids. In rev-vdW-DF2's tests of this slab with Cl, CO and an adatom, a finer k-mesh than the energies' moved an energy of adsorption by up to 0.01 eV (0.6%), a wider cell (where the site was the same) by 0.007 eV (0.3%), and more held layers by 0.02 eV (1.1%), where the percentages are of those energies' mean size. Its low work function can bring the program's warning of density in the vacuum, but 7.5 Å more vacuum moved the energies of HN(CH₃)₂, CH₃ and Br by at most 0.001 eV (0.1% of their binding).", "method": "Plane-wave PAW DFT. rev-vdW-DF2 made the structures and vibrations, from starts that learned potentials proposed, and r²SCAN+rVV10, optB88-vdW and RPBE are single points on those structures. optB88-vdW is close kin to rev-vdW-DF2, so their agreement shows little, and RPBE has no dispersion, so it binds large fragments too weakly. A star marks what is adsorbed. Each fragment is alone in its cell on a clean face, where a film that grows is crowded and rough. Energies are electronic, with no zero-point energy unless they say so. The slab is Sc32Si32, with its lowest 32 atoms held, in a cell of 1.16 nm² by 25 Å, with a dipole correction. Its k-mesh is 2×2 shifted for structures and 3×3 for energies, which are extrapolated from a Gaussian smearing of 0.2 eV. Each energy had a search for lower electronic states. rev-vdW-DF2's also tested for a magnet, and the other methods have spin only where it found one. Free molecules and solids were relaxed in rev-vdW-DF2 too, in cells and meshes of their own, and each method has one cutoff for them and the slab. Atoms count as bonded within 1.22 times the sum of their covalent radii plus 0.1 Å, and hollows of different stacking aren't told apart. Wavenumbers are with the slab held still, so by the reduced mass the stretch of a bond to one of its atoms is too low, by up to about half where that atom is much the lighter.", "search": "The learned potential PET-MAD relaxed 112 starts, which were made by docking it at random sites. It then tried 96 changes to the lowest. Another learned potential relaxed 144 more starts. DFT relaxed 5 of the proposed structures.", "known_errors": ["Against 9 binding energies of H, O and small molecules on Ru, Rh and Ir, derived from measurements, the mean absolute error was 0.33 eV (29% of the mean size) in rev-vdW-DF2, 0.49 (43%) in r²SCAN+rVV10, 0.33 (29%) in optB88-vdW and 0.29 (25%) in RPBE. In rev-vdW-DF2, all of them were too strong. RPBE's error is mostly that of NH₃ and two alkanes, which it binds too weakly or not at all. In rev-vdW-DF2, 7 differences between them of over 0.2 eV (0.61 on average) were 25% off, and 100% had the right sign. So rev-vdW-DF2 missed our pass mark (0.2 eV and 25%, with differences under 50% off and 85% right in sign). Trends between faces are barely tested. No measured case had a halogen, a precursor or a large ligand, or was on Mo or a compound.", "A random 75 early fragments were searched again, about three times as hard and from another seed. In rev-vdW-DF2 that found a state over 0.1 eV lower (3% of a mean formation energy) in 6 of them, by at most 0.8 eV. The larger ones among them had had about 50 to 65 starts on PET-MAD, where later ones have 112."], "formation_energy_eV": {"reaction": "5 CH4(g) → (Cp)* + 7.5 H2(g)", "rev-vdW-DF2": 3.97, "r²SCAN+rVV10": 4.65, "optB88-vdW": 3.87, "RPBE": 5.32, "range": "1.45 eV, 33% of their mean size (0.78 eV without RPBE)", "signs": "agree"}, "in_rev-vdW-DF2": {"bonded": "C to 1 Sc (×5)", "bonds_to_the_slab_Å": {"C1–Sc(s)": [2.57], "C3–Sc(s)": [2.55], "C5–Sc(s)": [2.51], "C7–Sc(s)": [2.52], "C9–Sc(s)": [2.56]}, "own_bonds_Å": {"C1–C3": 1.42, "C3–C5": 1.42, "C5–C7": 1.42, "C1–C9": 1.42, "C7–C9": 1.42}, "bader_charge_e": -0.72, "bader_charges_e": {"C1": -0.14, "C3": -0.14, "C5": -0.17, "C7": -0.14, "C9": -0.15}, "work_function_eV": {"clean": 2.93, "with_it": 3.24}, "d_band_centre_of_the_bonded_atoms_when_clean_eV": 1.38, "largest_move_of_a_slab_atom_Å": 0.38, "wavenumbers_cm-1": "38 68 81 200 238 239 595 598 728 737 744 810 822 841 846 987 996 1034 1053 1118 1237 1346 1357 1417 1421 3061 3108 3121 3126 3141", "poses_and_their_eV_above_it_on_the_structures_mesh": [["C to 1 Sc (×5)", 0.0], ["C to 1 Sc (×4)", 0.18], ["C to 1 Sc (×3)", 0.19]], "structure_Å": "C1 0.00 0.00 2.68; H2 -1.08 -0.11 2.75; C3 0.70 1.23 2.62; H4 0.27 2.22 2.65; C5 2.09 0.93 2.55; H6 2.91 1.65 2.59; C7 2.24 -0.48 2.58; H8 3.19 -1.02 2.60; C9 0.95 -1.06 2.66; H10 0.73 -2.12 2.72; Sc(s) 1.14 0.09 0.38"}, "run_times": ["a search for a fragment's poses with the learned potential PET-MAD (74 atoms): 480 s on 16 vCPUs (AMD EPYC).", "relaxations with a learned potential, and not DFT (74 atoms): 29 s on one shared H100.", "rev-vdW-DF2 relaxation of a slab, 6 runs (64 to 74 atoms): 66 to 621 s each on 16 vCPUs (AMD EPYC, Intel Xeon).", "rev-vdW-DF2 single point on a slab, with a search for lower electronic states, 3 runs (64 to 74 atoms): 26 to 358 s each on 16 vCPUs (AMD EPYC, Intel Xeon).", "r²SCAN+rVV10 single point on a slab, with a search for lower electronic states, 2 runs (64 to 74 atoms): 99 to 260 s each on 16 vCPUs (AMD EPYC, Intel Xeon).", "optB88-vdW single point on a slab, with a search for lower electronic states, 2 runs (64 to 74 atoms): 34 to 58 s each on 16 vCPUs (AMD EPYC, Intel Xeon).", "RPBE single point on a slab, with a search for lower electronic states, 2 runs (64 to 74 atoms): 48 to 112 s each on 16 vCPUs (Intel Xeon).", "rev-vdW-DF2 force constants of an adsorbate by finite differences in the DFT code, 2 runs (74 atoms): 660 to 1,263 s each on 16 vCPUs (Intel Xeon)."]}